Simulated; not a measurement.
{"formula": "ScTaFe2", "space_group": "P4/mmm", "property": "optical response and colour of a metal", "method": {"name": "r²SCAN", "program": "dft", "known_error": "In our tests on 21 metals, its reflectance near 633 nm missed the measured one by 4 percentage points in the median, but by 19 to 28 in copper, TiN and AuAl₂, and in an earlier test by 38 in VN."}, "notes": ["The spectrum is that of independent particles, without local fields or spin–orbit coupling. The free electrons' damping isn't calculated, but taken as 0.1 eV. The transitions between bands are smeared by 0.1 eV, and their lifetimes, which would smooth peaks and dips, are left out.", "A reflectance is a flat surface's at normal incidence, and the colour is that of its mirror reflection in daylight. They and ε are means over polarisations. The film is free-standing and has that mean ε, and the sunlight is AM1.5G. The sphere is far smaller than the wavelength, and a value for a range is a mean over photon energy. The dip is the lowest clear local minimum from 390 to 750 nm, and its place is only rough.", "These are the figures of the magnetic order that is given, and can change much with that order. The plasma energy and colour can be far off if the moments are false. Its magnetic order, with its orbitals, has less symmetry than the structure, and so adds to any difference between polarisations. Domains, or warmth, would average that part out.", "The lowest plasmon is taken as the first energy at which ε₁ rises through zero with an ε₂ under 2, or under 5 if that zero is sharp. The strongest peak of energy loss can lie far higher. Over 8 eV ε₁ often grazes zero, so the plasmon can be many eV wide, and another zero could have counted. Its energy hasn't been tested against measurement.", "The remaining notes are on the crystal's structure and ground state.", "r²SCAN puts the magnetic metals Cr, Fe and Co too low in energy beside many of their compounds, so one that has been made can seem unstable, most of all where that element is among its competing phases."], "caution": "The crystal's structure or ground state is in some doubt; see the notes after the results.", "structure": {"cell": {"a": 4.339, "c": 3.045}, "sites": [["Sc", "1a", 0, 0, 0], ["Ta", "1c", 0.5, 0.5, 0], ["Fe", "2e", 0, 0.5, 0.5]], "relaxed_in": "r²SCAN", "starting_structure": "a calculated one from the Alexandria database"}, "values": {"unscreened_plasma_energy_of_free_electrons_eV": 2.87, "polarisation_of_plasmon_and_onset": "along c", "lowest_plasmon_eV": 16.39, "interband_onset_eV": null, "reflectance_percent": {"450 nm": 55, "550 nm": 52, "633 nm": 52, "650 nm": 52}, "permittivity_at_633_nm": {"ε1": 11, "ε2": 24}, "dip_in_reflectance": {"wavelength_nm": 690, "reflectance_percent": 52}, "interband_ε2": {"0.5 eV": 53, "0.75 eV": 39, "1 eV": 27, "1.25 eV": 24, "1.5 eV": 25, "2 eV": 24, "3 eV": 24, "5 eV": 13}, "colour_CIELAB": {"L*": 78, "a*": 0, "b*": -2, "C*": 2}, "sunlight_absorbed_by_an_opaque_piece_percent": 45, "daylight_through_a_10_nm_film_percent": 17, "width_of_hyperbolic_range_eV": null, "absorption_of_a_small_sphere_in_water_um2_per_um3": {"400 to 700 nm": 8.9, "700 to 1350 nm": 4.4}, "mean_interband_ε2_from_800_to_2500_nm": 32}, "ground_state": {"method": "r²SCAN", "program": "dft", "energy_above_hull_meV_per_atom": 140, "magnetic_order": "antiferromagnetic"}, "notes_on_the_results": {"notes": ["The free electrons' plasma energy is 2.87 eV (2.8 across c and 3.0 along c). The plasmon is given for light polarised along c, where the crystal conducts best. That polarisation's ε₁ first rises through zero at 1.07 eV, but with an ε₂ of 23 that is too damped to count as a plasmon. The lowest zero that is sharp, or has little loss, is the plasmon at 16.39 eV.", "Up to 8 eV, the mean ε₂ of the transitions between bands has a local peak of 13 at 5.0 eV. For light polarised along c, the ε₂ of the transitions between bands is already over 1 at 0.3 eV, the lowest energy that is looked at, so no onset is given. A clear window, in which it stays under 1 just above the plasmon, is looked for only where the plasmon lies under 5 eV.", "The absorption of a small sphere of it in water has no strong, clear peak between 0.5 and 5 eV, but rises to 39 μm² per μm³ by 5 eV. The sphere's plasmon needs ε₁ near −3.5 and a small ε₂.", "From 3.09 eV to 3.75 eV, ε₁ is negative for one polarisation and positive for another, and that is the widest of several such stretches. But to count as hyperbolic it has to be larger in size than ε₂ in both, and no such range is 0.05 eV wide. Within that stretch it comes nearest at 3.32 eV, where ε is −4.1 + 25i across c and 2.7 + 19i along c.", "The order of its spins splits polarisations that the structure makes alike, so its contrast between polarisations and any hyperbolic range may owe something to that order, and aren't given as values.", "The remaining notes are on the crystal's structure and ground state.", "Another structure of this formula, one from Alexandria in space group P4/mmm too but with its atoms arranged differently, lies 38 meV per atom below the crystal.", "DFT often gives a metal weak moments that the real one lacks, so this one's may not be real.", "In its magnetic order, a distortion strains the crystal by up to 0.4%, which is averaged out in the structure that is given."]}, "run_times": {"this_property": ["r²SCAN single point with independent-particle optics (8 atoms, 1,792 k-points, 896-point k-mesh for the optics, 134 bands, k·p interpolation between the k-points, spin-polarised): 84 s on 16 vCPUs (AMD EPYC)."]}}